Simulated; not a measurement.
{"formula": "BaNiP2O7", "space_group": "P-1", "property": "relaxed structure and formation energy", "method": {"name": "r²SCAN+U (U = 2.4 eV on Ni)", "program": "dft", "known_error": "On oxides and halides with a U in our tests, it missed measured formation enthalpies by 0.03 eV per atom and volumes by 1% on average. Its competing phases and elements may have used any of our builds. Put on one zero, their energies agreed within 0.13 meV per atom in nine of ten, but about one magnetic run in fifty ended in another state."}, "notes": ["A learned potential took the relaxation's first steps, and DFT finished it. No distortion of lower symmetry was looked for, except any that an order of spins or orbitals brings, so the crystal may be unstable against one.", "The hull is built from a list of measured and predicted phases of these elements, in the same method. Most of those were relaxed by a learned potential and then loosely by DFT, which in a few left the potential's cell as it was.", "The energies of the metals with a U, and of O₂, F₂ and Cl₂, each have a shift that is fitted to measured formation enthalpies.", "A label such as P1 counts that element's sites, in the structure's order.", "The formation energy is relative to bcc Ba, Ni's fitted energy, black P (measured enthalpies usually start from red P or else from white P, which lies higher) and O₂'s fitted energy.", "Our list of phases has no other structure of this formula, so none was compared.", "Its gap is called direct or indirect in the zone of the magnetic cell, which is twice as large as the crystal's primitive cell and folds its bands.", "In our tests on oxides of divalent Mn or Ni, the gap in r²SCAN with a U was mostly too narrow, by up to 1.8 eV.", "r²SCAN+U can choose the wrong magnetic order, or give one to a crystal that really has none."], "values": {"formation_energy_eV_per_atom": -2.623, "energy_above_hull_meV_per_atom": 0, "band_gap_eV": 3.91, "gap_is_direct": true, "least_direct_gap_eV": 3.91, "density_g_per_cm3": 4.3, "volume_Å3_per_atom": 12.99, "magnetic_order": "antiferromagnetic", "kind_of_order_is_decided_in_this_method": true, "net_moment_μB_per_formula_unit": 0.0, "dimensions_of_bonding": 3, "is_polar": false, "nearest_neighbours_Å": {"P–O": 1.49, "Ni–O": 1.99, "Ba–O": 2.72}, "neighbours": {"Ba": "10 O at 2.72 to 3.14 Å [1 more O at 3.64 Å]", "Ni": "5 O at 1.99 to 2.11 Å [NiO₅ square pyramid]", "P1 and P2": "4 O at 1.49 to 1.61 Å", "O1": "1 P at 1.53 Å, 1 Ni at 2.03 Å (P–O–Ni 124°) and 2 Ba at 2.78 and 2.98 Å", "O2": "1 P at 1.56 Å, 2 Ni at 2.03 and 2.11 Å and 1 Ba at 2.95 Å", "O3": "1 P at 1.49 Å and 2 Ba at 2.72 and 3.14 Å", "O4": "2 P at 1.61 Å (124° apart)", "O5": "1 P at 1.51 Å and 3 Ba (1 at 2.75, 1 at 2.81 and 1 at 2.92 Å)", "O6 and O7": "1 P at 1.52 Å, 1 Ni at 1.99 to 2.01 Å (P–O–Ni 128°) and 1 Ba at 2.79 to 2.92 Å"}, "shortest_distances_of_other_pairs_Å": {"Ni–Ni": 3.12, "Ba–P": 3.42, "Ba–Ni": 3.81, "Ba–Ba": 3.97}, "lowest_mixture_of_other_formulas": [{"formula": "BaNi3(P2O7)2", "space_group": "P2_1/c", "share_of_atoms": 0.667, "formation_energy_eV_per_atom": -2.371, "structure_is_by_analogy": true}, {"formula": "Ba2P2O7", "space_group": "Pnma", "share_of_atoms": 0.333, "formation_energy_eV_per_atom": -3.112, "structure_is_from": "the Materials Project"}], "energy_above_that_mixture_meV_per_atom": -4}, "structure": {"cell": {"a": 5.296, "b": 7.297, "c": 7.599, "alpha": 101.94, "beta": 91.8, "gamma": 95.33}, "sites": [["Ba", "2i", 0.1927, 0.2777, 0.4332], ["Ni", "2i", 0.1786, 0.1244, 0.9021], ["P", "2i", 0.2953, 0.6941, 0.9], ["P", "2i", 0.3128, 0.7706, 0.2843], ["O", "2i", 0.0902, 0.8923, 0.2979], ["O", "2i", 0.1077, 0.8483, 0.9108], ["O", "2i", 0.2093, 0.5266, 0.7554], ["O", "2i", 0.2748, 0.6286, 0.0898], ["O", "2i", 0.3028, 0.652, 0.4251], ["O", "2i", 0.4321, 0.2217, 0.1076], ["O", "2i", 0.4307, 0.114, 0.7088]], "relaxed_in": "r²SCAN+U (U = 2.4 eV on Ni)", "before_relaxation": {"source": "a calculated one from the Materials Project", "space_group": "P-1", "cell": {"a": 5.344, "b": 7.488, "c": 7.687, "alpha": 102.3, "beta": 91.74, "gamma": 95.06}, "sites": [["Ba", "2i", 0.1974, 0.2788, 0.4349], ["Ni", "2i", 0.1815, 0.1205, 0.9018], ["P", "2i", 0.2937, 0.6976, 0.8983], ["P", "2i", 0.3086, 0.7702, 0.2818], ["O", "2i", 0.0876, 0.8923, 0.298], ["O", "2i", 0.1056, 0.8497, 0.9095], ["O", "2i", 0.2106, 0.5347, 0.7509], ["O", "2i", 0.2689, 0.6316, 0.0862], ["O", "2i", 0.2986, 0.6519, 0.4203], ["O", "2i", 0.433, 0.2207, 0.1075], ["O", "2i", 0.4339, 0.1183, 0.7105]]}}, "notes_on_the_results": {"notes": ["Through its 10 O, Ba shares a face with 1 Ba, edges with 2 Ba, 3 Ni and 3 P, and corners with 2 Ba and 4 P. Through its 5 O, Ni shares edges with 3 Ba and 1 Ni, and corners with 5 P. Through its 4 O, P1 shares an edge with 1 Ba, and corners with 2 Ba, 3 Ni and 1 P (P–O–P 124°). Through its 4 O, P2 shares edges with 2 Ba, and corners with 2 Ba, 2 Ni and 1 P (P–O–P 124°).", "Occupations of the d shells' natural orbitals, out of 1 for each spin, with U = 2.4 eV on Ni: Ni, majority 1.00 × 3, 0.99 × 2 and minority 1.00 × 3, 0.14, 0.09."]}, "run_times": {"relaxation_and_ground_state": ["The learned potential PET-OMat, first guess at the structure, which DFT may not use (22 atoms): 16 s on 4 vCPUs (Intel Xeon).", "r²SCAN+U single point, 25 runs: from 7 s (22 atoms, 32 k-points, spin-polarised, light settings) to 48 s (44 atoms, 75 k-points, spin-polarised) on 16 vCPUs (AMD EPYC), summing to 6.5 min.", "r²SCAN+U single point (22 atoms, 24 k-points, light settings): 15 s on 4 vCPUs (AMD EPYC).", "r²SCAN+U relaxation, 2 runs (22 atoms, 36 k-points): 22 s (spin-polarised, 8 steps) and 22 s (11 steps) on 16 vCPUs (AMD EPYC).", "r²SCAN+U single point with band energies, 2 runs (44 atoms, 75 k-points, spin-polarised): 69 s (bands at 37 k-points) and 99 s (bands at 78 k-points) on 16 vCPUs (AMD EPYC).", "Together these used 2.7 vCPU-hours."]}}